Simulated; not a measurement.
{"formula": "Rb5Fe3O6", "space_group": "I-42d", "property": "relaxed structure and formation energy", "method": {"name": "r²SCAN+U (U = 2.5 eV on Fe)", "program": "dft", "known_error": "On oxides and halides with a U in our tests, it missed measured formation enthalpies by 0.03 eV per atom and volumes by 1% on average. Its competing phases and elements may have used any of our builds. Put on one zero, their energies agreed within 0.13 meV per atom in nine of ten, but about one magnetic run in fifty ended in another state."}, "notes": ["A learned potential took the relaxation's first steps, and DFT finished it. No distortion of lower symmetry was looked for, except any that an order of spins or orbitals brings, so the crystal may be unstable against one.", "The hull is built from a list of measured and predicted phases of these elements, in the same method. Most of those were relaxed by a learned potential and then loosely by DFT, which in a few left the potential's cell as it was.", "The energies of the metals with a U, and of O₂, F₂ and Cl₂, each have a shift that is fitted to measured formation enthalpies.", "A label such as Rb1 counts that element's sites, in the structure's order.", "The formation energy is relative to bcc Rb, Fe's fitted energy and O₂'s fitted energy.", "Our list of phases has no other structure of this formula, so none was compared.", "In our tests on oxides, the gap in r²SCAN with a U missed measured ones by 0.5 eV on average, and was about as often too wide as too narrow.", "r²SCAN+U can choose the wrong magnetic order, or give one to a crystal that really has none."], "caution": "Some of these results are doubtful; see the notes after them.", "values": {"formation_energy_eV_per_atom": -1.565, "energy_above_hull_meV_per_atom": 3, "band_gap_eV": 2.51, "gap_is_direct": false, "least_direct_gap_eV": 2.55, "density_g_per_cm3": 4.13, "volume_Å3_per_atom": 19.82, "magnetic_order": "ferrimagnetic", "kind_of_order_is_decided_in_this_method": true, "net_moment_μB_per_formula_unit": 3.0, "dimensions_of_bonding": 3, "is_polar": false, "nearest_neighbours_Å": {"Fe–O": 1.84, "Rb–O": 2.73}, "neighbours": {"Rb1": "4 O at 2.86 Å [RbO₄ tetrahedron, angles 99 to 115°]", "Rb2": "6 O (2 at 2.81, 2 at 3.08 and 2 at 3.21 Å)", "Rb3": "5 O (1 at 2.73, 2 at 2.98 and 2 at 3.28 Å) [2 more O at 3.63 Å]", "Fe1": "4 O at 1.88 Å [FeO₄ tetrahedron]", "Fe2": "3 O (1 at 1.84 and 2 at 1.88 Å) [FeO₃ trigonal plane]", "O1": "1 Fe at 1.84 Å and 5 Rb (1 at 2.73, 2 at 2.81 and 2 at 2.86 Å)", "O2": "2 Fe at 1.88 Å (148° apart) and 4 Rb at 2.98 to 3.28 Å"}, "shortest_distances_of_other_pairs_Å": {"Rb–Fe": 3.4, "Rb–Rb": 3.44, "Fe–Fe": 3.63}, "lowest_mixture_of_other_formulas": [{"formula": "Rb3FeO3", "space_group": "C2/m", "share_of_atoms": 0.667, "formation_energy_eV_per_atom": -1.588, "structure_is_from": "the Materials Project"}, {"formula": "RbFeO2", "space_group": "Pbca", "share_of_atoms": 0.286, "formation_energy_eV_per_atom": -1.784, "structure_is_from": "the Materials Project"}, {"formula": "Fe", "share_of_atoms": 0.048}], "energy_above_that_mixture_meV_per_atom": 3}, "structure": {"cell": {"a": 8.668, "c": 14.775}, "sites": [["Rb", "4a", 0, 0, 0], ["Rb", "8c", 0, 0, 0.2446], ["Rb", "8d", 0.2856, 0.25, 0.125], ["Fe", "4b", 0, 0, 0.5], ["Fe", "8d", 0.7591, 0.25, 0.125], ["O", "8d", 0.971, 0.25, 0.125], ["O", "16e", 0.0777, 0.1581, 0.4253]], "relaxed_in": "r²SCAN+U (U = 2.5 eV on Fe)", "before_relaxation": {"source": "a calculated one from the Materials Project", "space_group": "I-42d", "cell": {"a": 8.612, "c": 14.845}, "sites": [["Rb", "4a", 0, 0, 0], ["Rb", "8c", 0, 0, 0.2451], ["Rb", "8d", 0.288, 0.25, 0.125], ["Fe", "4b", 0, 0, 0.5], ["Fe", "8d", 0.758, 0.25, 0.125], ["O", "8d", 0.9682, 0.25, 0.125], ["O", "16e", 0.0821, 0.1566, 0.4261]]}}, "notes_on_the_results": {"notes": ["Through its 4 O, Fe1 shares corners with 4 Fe (Fe–O–Fe 148°). Through its 3 O, Fe2 shares corners with 2 Fe (Fe–O–Fe 148°). That count leaves out Rb.", "The relaxed crystal is itself among the listed phases, one from the Materials Project, and the Materials Project or the COD lists a sample in its space group.", "The lowest calculated mixture of competing phases rests on the fitted energy of Fe, with which that metal's compounds are usually off by 0.1 eV for each of its atoms, and seldom by over 0.3. Alloys and other metal-rich compounds of Fe are left out in r²SCAN+U, and one of them might lower the mixture.", "Occupations of the d shells' natural orbitals, out of 1 for each spin, with U = 2.5 eV on Fe: Fe1, majority 0.99 × 5 and minority 0.23 × 2, 0.22, 0.15, 0.14; Fe2, majority 1.00 × 2, 0.98 × 2, 0.95 and minority 0.85, 0.18 × 2, 0.08, 0.06.", "The electrons with a U may settle in several states, and this is the lowest that a search found in this cell.", "The band gap runs from the top of the valence bands at Γ in the minority spin to the bottom of the conduction bands at Γ in the other. The least direct gap within one spin lies at Γ."]}, "run_times": {"relaxation_and_ground_state": ["The learned potential PET-OMat, first guess at the structure, which DFT may not use (28 atoms): 9 s on 4 vCPUs (AMD EPYC).", "r²SCAN+U single point, 10 runs (28 atoms, spin-polarised): from 20 s (16 k-points, light settings) to 42 s (32 k-points, light settings) on 4 vCPUs (AMD EPYC), summing to 5.6 min.", "r²SCAN+U single point, 10 runs (spin-polarised): from 14 s (28 atoms, 16 k-points, light settings) to 46 s (56 atoms, 16 k-points, light settings) on 16 vCPUs (AMD EPYC), summing to 4.0 min.", "r²SCAN+U search for the lowest filling of the orbitals, 2 runs (28 atoms, 9 k-points, spin-polarised, light settings): 33 to 97 s each on 4 vCPUs (AMD EPYC).", "r²SCAN+U relaxation, 2 runs (28 atoms, 16 k-points, spin-polarised): 22 s (5 steps) and 26 s (6 steps) on 16 vCPUs (AMD EPYC).", "r²SCAN+U single point (28 atoms, 16 k-points, light settings): 45 s on 4 vCPUs (AMD EPYC).", "r²SCAN+U single point with band energies, 2 runs (28 atoms, 75 k-points, spin-polarised): 31 s (bands at 3 k-points) and 43 s (bands at 37 k-points) on 16 vCPUs (AMD EPYC).", "Together these used 2.2 vCPU-hours."]}}